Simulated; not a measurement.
{"material": "amorphous Si₆₇H₂₅C₈ at 2.216 g/cm³", "nominal_atomic_percent": {"C": 8.0, "H": 25.0, "Si": 67.0}, "how_its_cells_were_made": "Learned potentials (NEPs) cooled 6 melts of about 120 atoms (starting temperature 2100 to 3100 K) at 4.7 to 98 K/ps, at the stated density. Of several coolings of each, the amorphous one of lowest energy was annealed by the learned potential PET-MAD. The amorphous ones were 6 from NEP89. VASP, in r²SCAN+rVV10 without spin, then relaxed each glass's atoms at 0 K. Springs hindered gas molecules from forming while it was hot. The density is an input. So fast a quench leaves far more dangling bonds than a real film has, and the composition may really crystallise or unmix.", "caution": "Some of these results are doubtful; see the notes after them.", "remarks": ["Some of these results are doubtful; see the notes after them."], "cell": "Number 3 of 6. One cell's values scatter about the glass's.", "atoms_in_the_cell": {"C": 10, "H": 30, "Si": 81}, "structure": {"method": "A learned potential's quench, last relaxed in r²SCAN+rVV10 by our DFT code.", "cubic_cell_side_angstrom": 12.203, "positions_angstrom": {"C": [[10.95, 5.03, 5.18], [4.84, 0.27, 3.82], [10.1, 2.94, 3.24], [9.77, 10.56, 5.26], [11.96, 5.26, 4.12], [0.4, 0.61, 3.27], [4.35, 11.93, 5.15], [6.36, 0.24, 3.73], [6.75, 9.42, 5.31], [6.37, 8.91, 3.92]], "H": [[5.9, 9.36, 6.01], [4.62, 0.4, 5.97], [6.76, 0.98, 3.03], [9.74, 9.82, 6.06], [9.23, 2.39, 2.92], [1.46, 0.61, 3.5], [3.27, 11.84, 5.14], [8.99, 11.3, 5.44], [9.85, 0.52, 3.17], [11.0, 2.48, 2.85], [4.82, 0.67, 1.36], [0.23, 1.14, 2.33], [4.13, 8.93, 4.88], [0.03, 11.79, 3.17], [12.04, 1.11, 4.06], [9.73, 7.51, 5.35], [11.97, 7.17, 8.98], [10.06, 3.95, 2.82], [5.75, 9.65, 3.4], [5.76, 8.01, 3.99], [6.81, 0.45, 4.71], [7.94, 5.9, 11.66], [10.73, 11.08, 5.33], [7.56, 8.83, 5.76], [4.42, 11.85, 3.02], [2.19, 10.61, 3.32], [10.08, 11.3, 7.69], [6.73, 11.47, 3.4], [4.76, 10.95, 5.38], [7.08, 10.45, 5.29]], "Si": [[3.57, 7.99, 9.19], [0.04, 0.83, 11.86], [4.01, 9.09, 1.11], [7.7, 2.97, 5.73], [3.27, 11.45, 10.62], [3.5, 2.33, 9.43], [2.29, 0.42, 0.28], [9.8, 4.01, 12.13], [1.42, 6.1, 1.02], [0.36, 9.66, 1.15], [3.53, 6.9, 1.73], [2.87, 8.18, 5.08], [2.48, 2.72, 5.1], [4.4, 3.83, 0.06], [9.44, 11.71, 2.17], [4.82, 5.28, 5.05], [2.2, 8.0, 7.31], [1.37, 4.42, 3.89], [8.47, 6.18, 2.86], [9.64, 9.79, 3.55], [7.87, 8.45, 2.87], [7.11, 8.12, 9.66], [9.21, 7.16, 9.38], [5.49, 6.87, 8.63], [11.65, 5.39, 6.93], [2.25, 6.1, 9.61], [11.24, 2.02, 6.72], [5.92, 10.02, 0.12], [8.33, 5.08, 8.8], [6.95, 7.03, 11.78], [7.84, 2.99, 0.63], [1.29, 9.7, 4.41], [4.17, 2.05, 3.57], [7.9, 8.93, 0.59], [9.54, 3.43, 9.81], [2.37, 10.66, 1.61], [7.97, 0.57, 0.65], [8.5, 1.37, 9.23], [7.89, 5.17, 6.55], [5.73, 0.1, 0.35], [3.05, 6.17, 3.89], [6.53, 10.35, 10.03], [6.79, 1.57, 7.54], [10.08, 6.13, 1.1], [0.24, 9.31, 7.66], [10.05, 3.22, 5.09], [1.9, 1.05, 8.45], [6.07, 6.58, 6.43], [9.99, 9.99, 11.17], [6.9, 4.54, 2.23], [5.15, 1.03, 10.44], [11.05, 11.29, 0.59], [3.25, 9.21, 11.13], [11.87, 3.05, 0.22], [5.48, 11.86, 8.53], [3.5, 4.17, 6.59], [11.47, 3.64, 8.5], [11.71, 8.75, 3.11], [6.11, 4.72, 9.38], [0.97, 8.86, 11.27], [3.2, 2.37, 1.4], [5.37, 5.76, 0.9], [5.98, 3.51, 4.1], [3.14, 11.3, 8.21], [0.51, 4.05, 10.49], [5.08, 3.17, 7.99], [0.01, 0.3, 9.6], [2.84, 4.15, 10.61], [1.39, 3.83, 1.62], [0.41, 6.51, 11.1], [9.41, 6.08, 5.03], [11.89, 6.42, 2.64], [1.31, 11.0, 6.39], [10.99, 7.45, 7.84], [1.77, 5.67, 7.36], [8.35, 11.72, 10.72], [11.99, 10.18, 9.79], [10.35, 0.48, 8.17], [6.25, 3.09, 11.09], [1.15, 1.21, 6.31], [10.39, 7.55, 11.41]]}}, "density": {"method": "It's an input.", "g_per_cm3": 2.22}, "pressure": {"method": "The static pressure at that density, in r²SCAN+rVV10 by our DFT code.", "known_error": "It was within 1.5 GPa of VASP's in 19 films. It depends on the quench, and isn't a prediction of a deposited film's stress.", "gpa": 2.4}, "thermal_conductivity": {"method": "Calculated by the harmonic theory of Allen and Feldman, in r²SCAN+rVV10 without spin, by our plane-wave PAW DFT code. That relaxed the cell's atoms again at its volume, to 0.003 eV/Å, and found its force constants by perturbation theory, at 500 eV and the k-point (¼, ¼, ¼). They were interpolated to 4×4×4 wavevectors. The long-ranged forces of the Born charges are left out in this cell, where the filled and empty levels at that k-point, which may be a defect's, lie within 0.5 eV, and the levels there are smeared by 0.05 eV. A mode's diffusivity sums its couplings to the others by the heat flux, and we gave that sum's delta function a Gaussian's standard deviation of 1.1 meV, which is four spacings of the lower half of the modes. The modes have Bose–Einstein statistics, and the structure is frozen at every temperature. Anharmonicity, the long free paths of sound waves, any electrons' heat and a film's interfaces are left out.", "known_error": "It failed its check, and can read far too low. For 17 films of silicon nitride, silicon and carbon at room temperature, it gave a median 0.7 of the measured value, and 0.4 to 1.0 for eight in ten. It told them apart no better than one constant does. Hydrogenated silicon came out at a third of the measured value, and a bulk diamond-like carbon at under a tenth. Three carbon films read 0.8 to 1.5 at room temperature, and 0.4 to 0.9 at 100 K.", "cautions": ["Some of these results are doubtful; see the notes after them."], "at_300_k_w_per_m_k": 0.624, "along_x_y_and_z_at_300_k_w_per_m_k": [0.632, 0.645, 0.596], "by_temperature_w_per_m_k": {"100 K": 0.38, "150 K": 0.495, "200 K": 0.561, "250 K": 0.6, "300 K": 0.624, "400 K": 0.651, "500 K": 0.665, "600 K": 0.673}, "notes_on_the_results": {"cautions": ["In this cell, halving or doubling the Gaussian changes the value at 100 K by 10%."]}}, "notes_on_the_results": {"caution": ["Some or all of this glass's cells have partly unmixed, into domains about as wide as a cell. So the values can depend on the cell's size, and needn't be a uniform glass's."], "remarks": ["The cells together hold free molecules, which a real film might lose: 1 C2H6, 7 CH4."]}, "run_times": ["r²SCAN+rVV10 relaxation, perturbation theory and Allen–Feldman sums in our DFT code (121 atoms): 1,534 s on 16 vCPUs (AMD EPYC)."]}